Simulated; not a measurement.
{"formula": "Ba2Ge2Se5", "space_group": "Pnma", "property": "band gap", "method": {"name": "HSE06, without phonons or spin–orbit coupling, but for the values that name the coupling", "program": "dft", "known_error": "In our tests on 150 semiconductors to which it gave 1 to 4 eV, HSE06 missed the measured gap by 0.3 eV on average, and was up to about 1 eV too narrow in ionic ones."}, "notes": ["HSE06's band edges were sought on its k-mesh, at points where the ground state's bands lie at or near their edges, and where its own levels pointed to a narrower gap. So a place that symmetry doesn't fix is usually taken from those bands, and is only rough.", "Coordinates of k are in the reciprocal axes of the conventional cell."], "values": {"band_gap_eV": 2.01, "gap_type": "indirect", "valence_top_at": "zone-boundary point k = (0, 0.5, 0.5)", "conduction_bottom_at": "near k = (0.5, 0.39, 0)", "least_direct_gap_eV": 2.08, "least_direct_gap_at": "near k = (0.45, 0.42, 0)", "band_gap_with_spin_orbit_eV": 1.99}, "structure": {"cell": {"a": 12.621, "b": 9.147, "c": 9.167}, "sites": [["Ba", "8d", 0.1771, 0.0052, 0.1221], ["Ge", "4c", 0.4021, 0.25, 0.319], ["Ge", "4c", 0.464, 0.25, 0.9729], ["Se", "4c", 0.0058, 0.25, 0.9709], ["Se", "4c", 0.2216, 0.25, 0.387], ["Se", "4c", 0.2822, 0.25, 0.8807], ["Se", "8d", 0.059, 0.543, 0.6742]], "relaxed_in": "r²SCAN+rVV10", "starting_structure": "a calculated one from the Materials Project"}, "ground_state": {"method": "r²SCAN+rVV10", "program": "dft", "energy_above_hull_meV_per_atom": 0, "band_gap_eV": 1.57, "magnetic_order": "none"}, "notes_on_the_results": {"notes": ["The gap with spin–orbit coupling is HSE06's, less the 0.02 eV that the coupling takes from the gap in r²SCAN on this structure."]}, "run_times": {"this_property": ["HSE06 single point with band energies (36 atoms, 4 k-points, bands at 7 k-points): 76 s on 32 vCPUs (AMD EPYC).", "r²SCAN single point (36 atoms, 8 k-points): 34 s on 4 vCPUs (AMD EPYC).", "r²SCAN single point (36 atoms, 36 k-points): 31 s on 16 vCPUs (AMD EPYC).", "r²SCAN single point with band energies, 3 runs (36 atoms, 8 k-points): from 35 s (bands at 32 k-points) to 86 s (bands at 43 k-points) on 16 vCPUs (AMD EPYC), summing to 2.9 min.", "r²SCAN+SOC single point with band energies (36 atoms, 8 k-points, with a search for the band edges over many further k-points): 79 s on 16 vCPUs (AMD EPYC).", "Together these used 2.0 vCPU-hours.", "Of these, the runs added for a study of the band edges with spin–orbit coupling (methods run: r²SCAN, r²SCAN+SOC) used 79 vCPU-minutes.", "A calculation may also rest on runs that weren't added for it."]}}